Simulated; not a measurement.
{"film": "amorphous InGaZnO₄ (cooled at 270 K/ps)", "defect": "an oxygen vacancy", "series": "Oxygen vacancies in amorphous InGaZnO₄ (cooled at 270 K/ps), from site to site", "method": "Plane-wave PAW DFT in our DFT code, at the one k-point (¼, ¼, ¼) and at the film's own fixed lattice. r²SCAN found the structures, with the middle of a smooth cutoff at 330 eV in the searches and then at 540 eV. HSE06, DD-PBE0 and HISS are single points at those structures, at 510 eV. DD-PBE0 has 1/ε∞ = 0.279 of exact exchange, by the film's calculated ε∞, and HISS is a double range-separated hybrid. An even number of electrons was relaxed without spin, and then tested for a lower magnetic state in r²SCAN, but in the hybrids only at saddles with a narrow gap. \"HSE06, relaxed\" is no single point, but has each structure converged again in HSE06. At each charge DFT relaxed starting structures about the site, and for a full shell that stayed there a learned potential proposed more. The lowest form at the site was taken, which needn't be the lowest in the cell. Where hops were searched, it then settled, step by step, into any lower minimum that it reaches with its electrons kept, either over less than 0.2 eV or, if that minimum is no hop away, by a way no higher than its lowest hop. Values are for the settled form unless they say otherwise. A vacancy lies at that O site of the perfect film which is left over when all O are matched to those by the least movement, so it can move while trapped electrons stay on some of the same metals. An ionised one often settles at another site, and its main level then includes that move. Annealing, which wasn't done, would let an ionised one find lower sites and the glass close up further about it, and so raise its levels. A formation energy has the Fermi level at the conduction edge, counts O from ½O₂ and H from ½H₂ at rest, and has Kumagai and Oba's correction for a charge's images. A level (q/q′) is the Fermi level at which those charges tie. Levels are counted from the same method's conduction edge in the perfect cell, with its atoms at rest, so a negative one is in the gap and a positive one in the band. That edge is at Γ, from a 2×2×2 mesh. Electrons that spread over more than a quarter of the atoms are the band's, and give no value. Atoms' shares and charges, lengths and harmonic wavenumbers are r²SCAN's. A free energy adds the ideal gas and three modes for each atom that comes or goes, and no other change in the film's vibrations or edges. To see whether the glass itself had relaxed, each full shell's form was undone, with any missing O put back in the best of up to 25 holes. A form one hop away wasn't, and may include such a gain. It's the end of one of the lowest few hops, and others may end lower. In, Ga and Zn count as bonded to O within 2.65, 2.35 and 2.5 Å, and to H within 2.45, 2.2 and 2.25. A bond to O is broken or made if it passes that by 0.15 Å on both sides. Coordinates are in Å from the O, the vacant site, the H or the middle of two H.", "film's_making": "The film is modelled by 8 cubic, periodic and stoichiometric cells of 168 atoms, with no surface and no hydrogen of their own. A learned potential cooled each from a melt, at 270 K/ps from 1,900 to 700 K, at no pressure. r²SCAN relaxed the cells to zero pressure, though a cube keeps a shear stress of about 1 GPa, and aged them: it put a vacancy (neutral, and +2) or a proton at each O, or a hydride beside each metal atom, relaxed, undid that and relaxed again, and kept any form that was over 0.04 eV lower with no O–O or metal–metal bond. A wider search can still find lower ones. A sputtered or ALD film isn't made so, and its structure may differ.", "known_errors": "At 34 sites r²SCAN's search was repeated with twice the effort and another seed. Of their 60 forms, 49 kept their energy within 0.05 eV. Seven came out lower, by up to 0.4 eV (about 30% of r²SCAN's gap), and four higher, by up to 0.75. Forms in five compositions were relaxed again in cells eight times as large, in r²SCAN at the lower cutoff and with no new search. Some bare vacancies then gave their electrons to the band, and fell by 0.4 to 1.5 eV (30% of r²SCAN's gap or more), so the small cell can hold forms that a film wouldn't. They were all three neutral ones whose filled level lay within 0.3 eV of the conduction edge, three of 13 from there to 0.7, and seven of nine at +1 within 0.6, but none of 13 deeper forms. With electrons kept at the defect, 39 levels moved by 0.05 eV (root mean square; 4% of that gap), and 81 formation energies by 0.06, but 20 others, in which more than five atoms move over 0.5 Å, by 0.18 (15%). At the same structures, 16 r²SCAN levels differed in VASP by 0.04 eV, and 40 formation energies by 0.07 (root mean squares; 3 and 5% of the gap). From each method's conduction edge, 29 levels lay on average 0.57 eV higher in r²SCAN than in the RPA with G₀W₀'s edge, and 0.40 higher in HSE06 (19 and 14% of G₀W₀'s gap). DD-PBE0's and HISS's differed from the RPA's by 2 and 5% of it (root mean squares), though their gaps are 17% wider. Where the ionised vacancy barely stays at its site, how far it settles depends on the search. ", "lab_check": "We found no measured thermodynamic level or formation energy of this defect in an amorphous film, so those and their trends with composition are unchecked. In crystalline ZnO, each method makes the vacancy deep, with no stable +1 charge, as is observed. Its filled level's depth there was 32% (1.0 eV) less than its absorption peak's energy in HSE06, which misses our bar of 0.8 eV, and 9 to 11% less in DD-PBE0 and HISS. With no bar set, 53 neutral vacancies' filled levels in amorphous InGaZnO₄ were compared with the mean optical depths of states in two sorts of transistor, which were put down to vacancies only by comparison with DFT. On average HSE06's were 17 and 31% too shallow, DD-PBE0's 36 and 13% too deep, and HISS's within 15%. HSE06's gap of amorphous InGaZnO₄ is 21% under measured ones, and DD-PBE0's and HISS's are 8 to 9% over.", "cell": {"atoms": "In24 Ga24 Zn24 O96", "side_Å": 13.05, "film's_density_g/cm³": 5.75}, "site": "cell 2, site 153 (InGaZn2), an O that was chosen at random, apart from its cell's others", "that_O_in_the_perfect_film": {"its_metals_(and_how_many_O_each_has)": "Ga at 1.88 Å (4 O), Zn at 1.98 Å (4 O), Zn at 2.09 Å (4 O), In at 2.29 Å (6 O)", "Bader_charge_e": -1.3, "electron's_potential_energy_over_the_mean_at_O_eV": -0.13, "atoms_within_3.5_Å_xyz": "O 0.00 0.00 0.00; Ga 1.43 0.84 -0.89; Zn -0.63 -1.72 -0.76; Zn -0.14 -0.61 1.99; In -0.72 2.03 0.77; O 1.11 2.49 -0.20; O -1.99 -0.67 1.97; O 1.07 0.73 -2.65; O 0.17 1.31 2.70; O 1.60 -1.07 2.45; O -2.35 -1.36 -1.75; O 0.46 -2.27 -2.31; O 3.23 0.52 -0.62"}, "cell's_gap_eV": {"r²SCAN": 1.41, "HSE06": 2.52, "DD-PBE0": 3.5, "HISS": 3.42, "HSE06, relaxed": 2.54}, "calculated_static_permittivity_in_the_correction": 12.3, "charges": [{"charge": "+2", "starting_structures": "27, of which 3 went to another place or bonding", "has_settled_at_another_O_site": {"its_metals_(and_how_many_O_each_has)": "Ga at 1.80 Å (4 O), Zn at 1.93 Å (5 O), In at 2.10 Å (6 O)", "Bader_charge_e": -1.3, "electron's_potential_energy_over_the_mean_at_O_eV": 0.53}, "from_the_chosen_site_Å": 2.95, "film's_change": {"furthest_move": "O by 2.88 Å", "move_over_0.5_Å": "7 O, 1 Ga, 2 Zn and 1 In", "bonds_broken": "3 In–O and 4 Zn–O", "bonds_made": "1 In–O, 2 Ga–O and 5 Zn–O"}, "atoms_within_3.5_Å_xyz": "Zn 0.65 -1.59 -0.74; O -1.26 -1.28 -0.72; In -1.71 0.68 -1.20; O 0.11 1.04 -2.28; Zn -1.20 -1.77 1.36; O 2.57 -1.25 -0.40; O -0.78 -0.47 2.74; O 0.43 -2.73 0.88; O 2.31 -0.23 2.02; O 0.19 1.95 2.44; Ga 0.90 0.37 2.99; O -3.17 0.74 0.48; O -1.65 2.84 -0.51; Zn 3.32 0.39 0.35", "formation_energy_eV": {"r²SCAN": 2.75, "HSE06": 3.11, "DD-PBE0": 4.01, "HISS": 4.35, "HSE06, relaxed": 3.14}, "of_which_the_images'_correction_in_r²SCAN_eV": 0.48, "a_lower_form_one_hop_away": {"hop": "the vacancy moves", "barrier_in_r²SCAN_eV": 1.04, "formation_energy_eV": {"r²SCAN": 2.36, "HSE06": 2.59, "DD-PBE0": 3.45, "HISS": 3.59, "HSE06, relaxed": 2.68}}, "formation_energy_at_the_chosen_site,_before_it_settles_eV": {"r²SCAN": 3.58, "HSE06": 3.83, "DD-PBE0": 4.72, "HISS": 4.97, "HSE06, relaxed": 3.89}}, {"charge": "+1", "starting_structures": "7, of which 1 gave electrons to the conduction band", "trapped_electrons": {"of_the_highest_filled_level": "Ga with 3 O has 22% (and gains 0.41 e), Zn with 3 O has 16% (and gains 0.21 e)", "closest_of_those_metals": "Ga–Zn at 3.20 Å, against 3.29 in the perfect film"}, "film's_change": {"furthest_move": "Zn by 0.59 Å", "move_over_0.5_Å": "2 Zn and 2 O", "bonds_broken": "1 Zn–O", "bonds_made": "1 In–O, 1 Ga–O and 2 Zn–O"}, "trapped_electrons'_Kohn–Sham_level_eV": {"r²SCAN": -0.56, "HSE06": -1.09, "DD-PBE0": -1.95, "HISS": -1.6, "HSE06, relaxed": -1.12}, "formation_energy_eV": {"r²SCAN": 4.42, "HSE06": 4.63, "DD-PBE0": 5.16, "HISS": 5.71, "HSE06, relaxed": 4.66}, "of_which_the_images'_correction_in_r²SCAN_eV": 0.11}, {"charge": "0", "starting_structures": "35, of which 9 gave electrons to the conduction band", "trapped_electrons": {"of_the_highest_filled_level": "Ga with 3 O has 23% (and gains 0.76 e), Zn with 3 O has 18% (and gains 0.39 e)", "closest_of_those_metals": "Ga–Zn at 2.53 Å, against 3.29 in the perfect film"}, "film's_change": {"furthest_move": "Zn by 1.02 Å", "move_over_0.5_Å": "4 Zn, 4 O and 1 Ga", "bonds_broken": "3 Zn–O", "bonds_made": "2 In–O, 1 Ga–O and 4 Zn–O"}, "atoms_within_3.5_Å_xyz": "Ga 1.25 0.37 -0.64; Zn -0.23 -1.68 -0.65; In -0.93 1.74 1.09; O 0.88 2.08 0.09; O -1.84 -0.36 1.79; Zn -0.12 -0.91 2.48; O -2.10 -1.42 -1.42; O 1.22 0.74 -2.55; O 1.73 -0.94 2.31; O 0.08 1.20 2.99; O 3.13 0.57 -0.65; Ga -3.09 0.15 -1.44; O -2.07 1.31 -2.39; O 0.49 -2.40 -2.39; O -1.03 -3.32 0.34", "trapped_electrons'_Kohn–Sham_level_eV": {"r²SCAN": -0.78, "HSE06": -1.4, "DD-PBE0": -2.28, "HISS": -1.94}, "formation_energy_eV": {"r²SCAN": 3.96, "HSE06": 3.96, "DD-PBE0": 4.1, "HISS": 4.83}, "a_lower_form_one_hop_away": {"hop": "the vacancy moves", "barrier_in_r²SCAN_eV": 1.14, "formation_energy_eV": {"r²SCAN": 3.77, "HSE06": 3.73, "DD-PBE0": 3.86, "HISS": 4.53}}}], "level_(+2/0)_from_the_conduction_edge_eV": {"r²SCAN": 0.6, "HSE06": 0.43, "DD-PBE0": 0.05, "HISS": 0.24}, "that_level_with_the_lower_forms_one_hop_away_eV": {"r²SCAN": 0.71, "HSE06": 0.57, "DD-PBE0": 0.21, "HISS": 0.47}, "stable_charge_at_the_conduction_edge,_before_any_hop": {"r²SCAN": "+2", "HSE06": "+2", "DD-PBE0": "+2", "HISS": "+2"}, "those_methods_agree_on_it": true, "levels_with_every_charge_at_the_chosen_site_eV": {"(+2/0)": {"r²SCAN": 0.19, "HSE06": 0.07, "DD-PBE0": -0.31, "HISS": -0.07}, "(+2/+1)": {"r²SCAN": 0.85, "HSE06": 0.8, "DD-PBE0": 0.44, "HISS": 0.74, "HSE06, relaxed": 0.77}, "(+1/0)": {"r²SCAN": -0.46, "HSE06": -0.67, "DD-PBE0": -1.06, "HISS": -0.88}}, "correlation_energy_U_there,_the_second_electron's_level_less_the_first's_eV": {"r²SCAN": -1.31, "HSE06": -1.46, "DD-PBE0": -1.5, "HISS": -1.61}, "notes": ["At charge +2, the film doesn't go back once the defect is undone, but in r²SCAN stays 0.14 eV over where it began.", "At charge +1, in r²SCAN, the highest filled level lies over the conduction edge or within 0.6 eV of it, so in a larger cell the band may take its electrons.", "At charge 0, relaxing in HSE06 led to another structure, with a move of 0.6 Å, so that has no value.", "At charge 0, the film doesn't go back once the defect is undone, but in r²SCAN stays 0.10 eV over where it began."], "note_on_the_runs": "A run of rough relaxations has up to four, with the time of all and the steps of the longest.", "run_times": ["rough r²SCAN relaxations of a search, in our DFT code, 41 runs (167 to 168 atoms): 31 to 1,040 s each on 8 vCPUs (AMD EPYC).", "relaxations with a learned potential, and not DFT, 2 runs (167 atoms): 6 to 7 s each on one shared H100.", "r²SCAN relaxation and single point, in our DFT code, 7 runs (167 to 168 atoms): 167 to 351 s each on 8 vCPUs (AMD EPYC, Intel Xeon).", "single points in HSE06, DD-PBE0, HISS, with the search for lower states, in our DFT code, 2 runs (167 atoms): 42 to 138 s each on one H100.", "HSE06 relaxation and single point, in our DFT code (167 atoms): 21 s on one H100.", "rough r²SCAN relaxations of a search, in our DFT code, 12 runs (167 to 168 atoms): 149 to 1,803 s each on 4 vCPUs (AMD EPYC, Intel Xeon).", "single points in HSE06, DD-PBE0, HISS, with the search for lower states, in our DFT code, 3 runs (167 to 168 atoms): 40 to 44 s each on one H200.", "HSE06 relaxation and single point, in our DFT code, 3 runs (167 to 168 atoms): 22 to 33 s each on one H200.", "HSE06 relaxation and single point, in our DFT code (167 atoms): 2,787 s on 16 vCPUs (Intel Xeon).", "the molecule O₂ in each method, in our DFT code (2 atoms): 69 s on one H200.", "r²SCAN force constants by finite differences, in our DFT code (168 atoms): 236 s on 8 vCPUs (AMD EPYC).", "single points in r²SCAN, HSE06, DD-PBE0, HISS, with the search for lower states, in our DFT code (168 atoms): 123 s on one H200.", "single points in HSE06, with the search for lower states, in our DFT code (168 atoms): 35 s on one H200."]}